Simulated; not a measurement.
{"formula": "CsNa3Hg", "space_group": "P2_1/m", "property": "plasma frequency and Fermi velocity", "method": {"name": "r²SCAN", "program": "The DFT code and BoltzTraP2 26.3.1", "known_error": "In our tests on 28 metals, its plasma frequencies missed the measured ones by 13% in the median and were mostly too high, most of all in the magnets Fe and FeSn, at 1.7 and 2.6 times the measured."}, "notes": ["BoltzTraP2 interpolated the bands from 994 irreducible k-points. The sums over the Fermi surface are at 300 K, without spin–orbit coupling. The plasma frequency is Drude's, unscreened. All electrons are taken to have one mean free path λ, which isn't calculated. Correlations that make electrons heavier are left out."], "values": {"plasma_frequency_eV": 2.57, "rms_fermi_velocity_1e5_m_per_s": 4.72, "resistivity_times_mean_free_path_1e-16_ohm_m2": 37.2, "lowest_plasma_frequency_eV": 1.9, "highest_plasma_frequency_eV": 2.91, "resistivity_times_mean_free_path_along_best_axis_1e-16_ohm_m2": 28.6, "resistivity_times_mean_free_path_along_worst_axis_1e-16_ohm_m2": 67.2}, "structure": {"cell": {"a": 9.224, "b": 5.035, "c": 9.618, "beta": 105.95}, "sites": [["Cs", "2e", 0.1829, 0.25, 0.1759], ["Na", "2e", 0.1301, 0.25, 0.6351], ["Na", "2e", 0.625, 0.25, 0.099], ["Na", "2e", 0.6231, 0.25, 0.466], ["Hg", "2e", 0.487, 0.25, 0.7475]], "relaxed_in": "r²SCAN", "starting_structure": "a calculated one from the Alexandria database"}, "ground_state": {"method": "r²SCAN", "program": "dft", "energy_above_hull_meV_per_atom": 10, "magnetic_order": "none"}, "notes_on_the_results": {"notes": ["The plasma frequency is 2.91 eV at 6° from c, 2.77 along b and 1.90 at 6° from the normal to the bc plane, with a root mean square of 2.57. On their own k-mesh, these sums have 0.49 states per eV and atom at the Fermi level.", "The resistivity times λ is 28.6 × 10⁻¹⁶ Ω m² at 8° from the normal to the ab plane, 32.5 along b and 67.2 at 8° from a, with a harmonic mean of 37.2."]}, "run_times": {"this_property": ["r²SCAN single point with band energies, 7 runs (10 atoms, 120 k-points): from 16 s (bands at 144 k-points) to 54 s (bands at 994 k-points) on 16 vCPUs (Intel Xeon), summing to 3.5 min.", "BoltzTraP2, band interpolation and Boltzmann transport, 4 runs (10 atoms): from 3 s (5 bands, 56 irreducible k-points) to 5 s (6 bands, 994 irreducible k-points) on 4 vCPUs (AMD EPYC), summing to 14 s.", "Together these used 57 vCPU-minutes."]}}